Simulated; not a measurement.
{"title": "On fluorinated wurtzite ZnO(10-10), with 11.9 F per nm², TaCl₅ hands one Cl to one Zn atom, and leaves with one of the surface's halogen atoms", "sort": "barrier of a ligand exchange", "process": "A model of a step in thermal atomic layer etching. Materials and reagents are varied systematically, so this pair needn't be a known or workable etch.", "equation": "F* + TaCl₅ → Cl* + TaFCl₄", "notation": "A star marks what is bound to the surface. Each gas is the one written molecule, though some would condense or form dimers, as those of Al and Ga do strongly.", "surface": "fluorinated wurtzite ZnO(10-10), with 11.9 F per nm². The reacting atom is one of the top Zn atoms, chosen for its bonds to F. It starts with 4 F and 1 O as neighbours, of which no F is terminal. Only paths that hand the ligand to that atom were searched.", "series": [{"series": "On fluorides and fluorinated surfaces, TaCl₅ hands one Cl to a metal atom, and leaves with one of the surface's halogen atoms", "what_changes": "the surface", "here": "fluorinated wurtzite ZnO(10-10), with 11.9 F per nm²"}, {"series": "On fluorinated wurtzite ZnO(10-10), with 11.9 F per nm², a reagent hands one Cl to one Zn atom, and leaves with one of the surface's halogen atoms", "what_changes": "the reagent", "here": "TaCl₅"}], "method": {"slab": "The slab was cut from the bulk crystal, with 4 bilayers, of which the lowest 2 are held. Some of the top layer's O were each exchanged for two F, at places that were sought with the learned potential PET-MAD and ranked in r²SCAN+rVV10. That layer is an oxyfluoride, with about a quarter of the F below the surface. Its back has the same ending, which is held too. For this record DFT relaxed all but the 72 held atoms of the slab's 144 (Zn₆₄O₄₈F₃₂), in a periodic cell of 12.23 by 12.23 Å at 116° (1.34 nm²) that is 30 Å high.", "dft": "Plane-wave PAW DFT, with a cutoff of 570 eV (around which the plane waves fade out), the Γ point alone, Gaussian smearing of 0.02 eV and a dipole correction. Each gas is one molecule in a box, at the same cutoff. Structures were converged on r²SCAN+rVV10's own forces, to 0.03 eV/Å unless a doubt says otherwise, by our optimiser, in which a learned potential only chooses the next point. Each energy is then a single point with a search for lower electronic states, magnetic ones included. The values in HSE06-D3(BJ), rev-vdW-DF2, RPBE and ωB97M-V are such single points on r²SCAN+rVV10's structures, and not those methods' own minima or saddles. RPBE has no dispersion term, so can put a state that dispersion binds, as it does a large adsorbed molecule, far too high.", "search": "Paths were searched with the potential PET-MAD (PET-MAD-S 1.6, learned from r²SCAN without spin), with D3(BJ) added. From 80 choices of reacting atoms it relaxed 276 poses with the bonds half made, tried to climb from 42 of them to saddles, and drove the bonds from 20 other starts, and found 24 paths, repeats included. The choices were of these sorts: Ta goes to a bridging F of the same Zn atom; Ta goes to a bridging F that isn't bonded to that Zn atom. 6 of the lowest paths were then tried in DFT. The record gives one that runs downhill from the gas if there is one, and otherwise the lowest, preferring those without side reactions. Each saddle has a negative curvature in DFT, and was followed down on both sides. A lower path, or another reaction altogether, may exist. Any barrier between the gas and the path's start wasn't searched for in DFT. Where a path's products lie above its saddle, it was ranked mostly by their energy in the potential. The potential also searched for deeper bound states, from about 30 starts in which the ligand had already passed.", "zero_point_terms": "They are harmonic, from the vibrations of 15 atoms at and around the reacting bonds, with all the others held.", "warnings": "The optimiser's points go through the program's interface for dynamics, which can warn of a trajectory's energy whenever the search jumps to an unrelated structure. A real change of electronic state at a given structure shows against its single point, and is then listed as a doubt."}, "known_errors": ["This sort missed our check against the temperatures at which chlorosilanes begin to exchange Cl for F on fluoride powders, which tests only an order. Over 14 cases, the path's highest point over the free reagent in r²SCAN+rVV10 put 16 of 22 like pairs (73%) in the measured order, where the mark was 75% and chance gives 50%. No other reagent or sort of surface was tested. Si(CH₃)₄, which doesn't react, lay above SiCl₄ on 5 of the 5 fluorides that have both values, where the mark was 5 of 6. No single step's measured barrier was found.", "A search with twice the effort and another seed led DFT to a highest saddle or a product over 0.1 eV lower in 8 of 28 repeated cases (by up to 1.19 eV), and to another sort of outcome in 3. On bare oxides alone, it found a lower one in 4 of 7. A finer k-mesh changed 14 cases' energies by 0.003 eV on average (0.4% of their mean size), and by at most 0.01.", "Molecules and crystals passed our check of the changes between like cases, against measured or tabulated enthalpies, which include the vibrations that these energies lack. r²SCAN+rVV10's mean errors, with their shares of the enthalpies' mean size, were 0.17 eV (5%) for 19 sublimations of halides, 0.10 eV (9%) for 13 gaseous dimers and adducts, 0.31 eV (33%) for 9 gas reactions that each exchange two to four F for Cl (half of it from InF₃ alone) and 0.33 eV (35%) for 4 reactions that form gaseous acetylacetonates. In the first two groups its values mostly lie above the enthalpies. On r²SCAN+rVV10's structures the four shares were 4, 8, 50 and 52% in HSE06-D3(BJ); 11, 10, 39 and 46% in rev-vdW-DF2; 43, 42, 41 and 53% in RPBE; 4, 5, 35 and 24% in ωB97M-V.", "Energies are electronic ones, extrapolated to no smearing, with no zero-point, thermal or entropy terms and no spin–orbit coupling. They hold for this slab and coverage, and the slab's size wasn't varied for this case."], "reacting_bonds": {"site_and_mechanism": "Ta goes to a bridging F of the same Zn atom", "bonds_to_form": ["Cl149–Zn131", "Ta145–F144"], "bonds_to_break": ["Ta145–Cl149"], "bonds_free_to_break_or_stay": ["F144–Zn131", "F144–Zn133"]}, "outcome": "One saddle was found on the path. This path's largest rise is from the path's end to the products apart. Off this path, a larger rise is the leaving molecule's desorption (with any later settling of the surface), after the exchange, from the most strongly bound state that a separate search found.", "values": [{"quantity": "barrier", "definition": "The energy of the saddle less that of the adsorbed complex. The path itself starts 0.16 eV above the latter, and no barrier between those two was calculated.", "eV": {"r²SCAN+rVV10": 0.3, "HSE06-D3(BJ)": 0.23, "rev-vdW-DF2": 0.2, "RPBE": -0.04, "ωB97M-V": 0.28}, "agreement": "The slab's 4 methods with dispersion span 0.10 eV, or 33% of r²SCAN+rVV10's value. RPBE, without dispersion, has the opposite sign to r²SCAN+rVV10.", "zero_point_term_to_add_eV": {"r²SCAN+rVV10": -0.01}}, {"quantity": "saddle's energy from the gas", "definition": "The energy of the saddle less that of the reactants apart. It's negative where the saddle lies below the gas's level.", "eV": {"r²SCAN+rVV10": -1.5, "HSE06-D3(BJ)": -1.52, "rev-vdW-DF2": -1.17, "RPBE": 0.0, "ωB97M-V": -1.51}, "agreement": "The slab's 4 methods with dispersion agree on the sign, and span 0.35 eV, or 23% of r²SCAN+rVV10's value.", "zero_point_term_to_add_eV": {"r²SCAN+rVV10": 0.02}}, {"quantity": "reverse barrier", "definition": "The energy of the saddle less that of the path's end.", "eV": {"r²SCAN+rVV10": 0.57, "HSE06-D3(BJ)": 0.49, "rev-vdW-DF2": 0.43, "RPBE": 0.16, "ωB97M-V": 0.6}, "agreement": "The slab's 4 methods with dispersion span 0.17 eV, or 30% of r²SCAN+rVV10's value.", "zero_point_term_to_add_eV": {"r²SCAN+rVV10": 0.0}}, {"quantity": "largest rise", "definition": "Each method's own largest rise from one state to a later one, between the reactants and the products, among the path's states that it calculated. In r²SCAN+rVV10 it's from the path's end to the products apart.", "eV": {"r²SCAN+rVV10": 1.22, "HSE06-D3(BJ)": 1.17, "rev-vdW-DF2": 0.8, "RPBE": 0.04, "ωB97M-V": 1.27}, "agreement": "The slab's 4 methods with dispersion span 0.47 eV, or 39% of r²SCAN+rVV10's value.", "zero_point_term_to_add_eV": {"r²SCAN+rVV10": -0.02}}, {"quantity": "adsorption energy", "definition": "The energy of the adsorbed complex less that of the reactants apart. It's negative where the gas binds. That state is a chemically bound adduct, with Ta145–F144 formed. Only places near the reacting sites were searched.", "eV": {"r²SCAN+rVV10": -1.8, "HSE06-D3(BJ)": -1.75, "rev-vdW-DF2": -1.37, "RPBE": 0.04, "ωB97M-V": -1.8}, "agreement": "The slab's 4 methods with dispersion agree on the sign, and span 0.43 eV, or 24% of r²SCAN+rVV10's value. RPBE, without dispersion, has the opposite sign to r²SCAN+rVV10.", "zero_point_term_to_add_eV": {"r²SCAN+rVV10": 0.03}}, {"quantity": "reaction energy", "definition": "The energy of the products apart less that of the reactants apart. It's negative where the step releases energy. The surface after was relaxed from this path's end, and may not be in its lowest form.", "eV": {"r²SCAN+rVV10": -0.85, "HSE06-D3(BJ)": -0.84, "rev-vdW-DF2": -0.8, "RPBE": -0.72, "ωB97M-V": -0.85}, "agreement": "The slab's 4 methods with dispersion agree on the sign, and span 0.05 eV, or 6% of r²SCAN+rVV10's value. RPBE, without dispersion, has the same sign as r²SCAN+rVV10.", "zero_point_term_to_add_eV": {"r²SCAN+rVV10": 0.0}}, {"quantity": "reaction energy before anything leaves", "definition": "The energy of the path's end less that of the reactants apart.", "eV": {"r²SCAN+rVV10": -2.07, "HSE06-D3(BJ)": -2.01, "rev-vdW-DF2": -1.6, "RPBE": -0.17, "ωB97M-V": -2.12}, "agreement": "The slab's 4 methods with dispersion agree on the sign, and span 0.52 eV, or 25% of r²SCAN+rVV10's value. RPBE, without dispersion, has the same sign as r²SCAN+rVV10.", "zero_point_term_to_add_eV": {"r²SCAN+rVV10": 0.02}}, {"quantity": "desorption energy of what leaves", "definition": "The energy of the products apart less that of the path's end. It includes the surface's relaxation afterwards, and no barrier to it was searched for.", "eV": {"r²SCAN+rVV10": 1.22, "HSE06-D3(BJ)": 1.17, "rev-vdW-DF2": 0.8, "RPBE": -0.55, "ωB97M-V": 1.27}, "agreement": "The slab's 4 methods with dispersion agree on the sign, and span 0.47 eV, or 39% of r²SCAN+rVV10's value. RPBE, without dispersion, has the opposite sign to r²SCAN+rVV10.", "zero_point_term_to_add_eV": {"r²SCAN+rVV10": -0.02}}, {"quantity": "energy of the deepest bound state that a separate search found", "definition": "From the reactants apart. The potential proposed it, and DFT relaxed it. The way into it wasn't calculated. In it the exchange is done, and the molecule that is to leave is still adsorbed. It has the bonds Zn129–Cl147 2.35, Zn132–Cl150 2.26, Zn134–Cl147 2.41, Zn134–Cl150 2.29, F140–Ta145 1.97, F143–Ta145 1.87, Ta145–Cl146 2.31, Ta145–Cl147 2.79, Ta145–Cl148 2.24 and Ta145–Cl149 2.28 Å.", "eV": {"r²SCAN+rVV10": -2.62, "HSE06-D3(BJ)": -2.57, "rev-vdW-DF2": -2.14, "RPBE": -0.69, "ωB97M-V": -2.62}, "agreement": "The slab's 4 methods with dispersion agree on the sign, and span 0.48 eV, or 18% of r²SCAN+rVV10's value. RPBE, without dispersion, has the same sign as r²SCAN+rVV10."}, {"quantity": "rise from that state", "definition": "The energy of the leaving gas and the surface after the step, less that state's. It is the leaving molecule's desorption (with any later settling of the surface), after the exchange, from the most strongly bound state that a separate search found. It matters only if the molecule reaches that state. The other values count from the path's own states.", "eV": {"r²SCAN+rVV10": 1.78, "HSE06-D3(BJ)": 1.74, "rev-vdW-DF2": 1.34, "RPBE": -0.03, "ωB97M-V": 1.78}, "agreement": "The slab's 4 methods with dispersion span 0.44 eV, or 25% of r²SCAN+rVV10's value."}], "rate_constants": {"about": "log₁₀ of rates in s⁻¹ over one saddle at one site, by harmonic transition-state theory. Each takes its method's energies, and r²SCAN+rVV10's quantum vibrations of the atoms that the zero-point terms cover, with those under 50 cm⁻¹ raised to that. The spread is that of the methods with dispersion. It isn't the whole error, since tunnelling, other paths, anharmonic motion and the other atoms' entropy are left out. None is given where a barrier is too low for the theory, or from a molecule that the method binds by under 3kT. They haven't been checked against measurements, and aren't rates of growth or etching.", "tables": [{"of": "From the adsorbed complex over the saddle. The molecule can desorb instead, so this doesn't rank gases by how readily they react. The products lie above this saddle, so the whole step can be far slower.", "rates": [{"celsius": 150, "log10_per_second": {"r²SCAN+rVV10": 9.2, "HSE06-D3(BJ)": 10.1, "rev-vdW-DF2": 10.4, "RPBE": null, "ωB97M-V": 9.4}, "spread_in_decades": 1.2}, {"celsius": 250, "log10_per_second": {"r²SCAN+rVV10": 9.9, "HSE06-D3(BJ)": 10.6, "rev-vdW-DF2": 10.9, "RPBE": null, "ωB97M-V": 10.1}, "spread_in_decades": 1.0}, {"celsius": 350, "log10_per_second": {"r²SCAN+rVV10": 10.4, "HSE06-D3(BJ)": 10.9, "rev-vdW-DF2": 11.2, "RPBE": null, "ωB97M-V": 10.5}, "spread_in_decades": 0.8}]}, {"of": "Backwards from the path's end over the saddle. The molecule can desorb instead, so this doesn't rank gases by how readily they react.", "rates": [{"celsius": 150, "log10_per_second": {"r²SCAN+rVV10": 5.8, "HSE06-D3(BJ)": 6.7, "rev-vdW-DF2": 7.5, "RPBE": null, "ωB97M-V": 5.4}, "spread_in_decades": 2.1}, {"celsius": 250, "log10_per_second": {"r²SCAN+rVV10": 7.1, "HSE06-D3(BJ)": 7.8, "rev-vdW-DF2": 8.5, "RPBE": null, "ωB97M-V": 6.8}, "spread_in_decades": 1.7}, {"celsius": 350, "log10_per_second": {"r²SCAN+rVV10": 8.0, "HSE06-D3(BJ)": 8.6, "rev-vdW-DF2": 9.2, "RPBE": null, "ωB97M-V": 7.7}, "spread_in_decades": 1.5}]}]}, "notes": ["The potential also found a route to the products apart with no saddle, whose top it puts at -0.8 eV, so the gas may be able to leave without crossing this one.", "The bond Ta145–F144 is already made at the path's start, so the reagent is chemically bound there, and any barrier to that bond's forming is unknown."], "states": {"about": "All of these are r²SCAN+rVV10's, unless a key names another method. An atom's number is its place in the cell, and a bonded neighbour is any atom within about 1.3 times the sum of the covalent radii, which at a saddle can be a mere contact. Energies count from the surface before the step, with any arriving gas far away. An imaginary wavenumber is from DFT's curvature along a direction that the optimiser's model gave, so its size is a lower limit. A slab's gap and edges are those of the whole thin slab at its k-points, surface states and underside included, so they aren't the material's own. Where a molecule has no bound empty level, its LUMO is a state of its box. The dipole is the whole cell's, and is positive where its positive end is on top. A bond is called parted once it's over a fifth longer than at first, so its atoms can still be bonded neighbours.", "in_order": [{"state": "the surface before the step", "is": "a minimum", "lengths_Å": {"F144–Zn131": 1.94, "F144–Zn133": 1.94}, "bonded_neighbours_Å": {"Zn131": "F139 1.92, F144 1.94, F122 2.08, F107 2.23, O117 2.01", "Zn133": "O125 1.90, O117 2.09, F144 1.94, F138 1.95", "F144": "Zn131 1.94, Zn133 1.94"}, "bader_charges_e": {"Zn131": 1.46, "Zn133": 1.41, "F144": -0.74}, "gap_eV": {"r²SCAN+rVV10": 1.79, "HSE06-D3(BJ)": 3.08}, "band_edges_from_the_vacuum_eV": {"r²SCAN+rVV10": {"highest_filled": -7.93, "lowest_empty": -6.14}, "HSE06-D3(BJ)": {"highest_filled": -8.88, "lowest_empty": -5.8}}, "dipole_e_Å": -0.04}, {"state": "the arriving gas", "is": "a molecule of TaCl₅", "lengths_Å": {"Ta145–Cl149": 2.27}, "bonded_neighbours_Å": {"Ta145": "Cl148 2.27, Cl150 2.27, Cl149 2.27, Cl147 2.32, Cl146 2.32", "Cl149": "Ta145 2.27"}, "bader_charges_e": {"Ta145": 2.56, "Cl149": -0.5}, "homo_lumo_gap_eV": {"r²SCAN+rVV10": 3.79, "HSE06-D3(BJ)": 4.69}}, {"state": "the adsorbed complex", "is": "a minimum off the path, the lowest that was found with the gas whole, which may lie at another site", "energy_eV": -1.8, "lengths_Å": {"Ta145–Cl149": 2.28, "Ta145–F144": 1.96, "Cl148–Zn131": 2.35}, "bonded_neighbours_Å": {"Zn131": "F139 1.93, F122 2.02, F107 2.12, O117 2.01, Cl148 2.35", "F144": "Ta145 1.96, Zn132 2.26", "Ta145": "F144 1.96, Cl150 2.23, Cl149 2.28, Cl146 2.31, Cl147 2.31, Cl148 2.85", "Cl148": "Zn131 2.35, Zn133 2.39, Ta145 2.85", "Cl149": "Ta145 2.28"}, "bader_charges_e": {"Zn131": 1.4, "F144": -0.73, "Ta145": 2.69, "Cl148": -0.61, "Cl149": -0.51, "sum over the atoms from the gas": 0.08}, "gap_eV": {"r²SCAN+rVV10": 1.79, "HSE06-D3(BJ)": 3.07}, "dipole_e_Å": 0.21, "other_bonds_since_the_reactants": "Zn131–Cl148, Zn132–F144 and Zn133–Cl148 formed, and Ta145–Cl148 parted"}, {"state": "the path's start", "is": "a minimum", "energy_eV": -1.64, "lengths_Å": {"Cl149–Zn131": 2.46, "Ta145–F144": 1.97, "Ta145–Cl149": 2.72, "F144–Zn131": 2.21, "F144–Zn133": 3.67}, "other_bonds_since_the_reactants": "Zn133–Cl149 formed"}, {"state": "the saddle", "is": "a saddle", "energy_eV": -1.5, "lengths_Å": {"Cl149–Zn131": 2.33, "Ta145–F144": 1.91, "Ta145–Cl149": 3.29, "F144–Zn131": 2.94, "F144–Zn133": 3.55}, "angles_deg": {"Ta145–Cl149–Zn131": 97, "F144–Zn131–Cl149": 67, "Cl149–Ta145–F144": 63, "Zn131–F144–Ta145": 121, "Zn133–F144–Ta145": 108}, "imaginary_wavenumber_per_cm": 42, "bonded_neighbours_Å": {"Zn131": "F139 1.92, F122 2.09, F107 2.22, O117 2.00, Cl149 2.33", "Zn133": "O125 1.90, O117 2.08, F138 1.94, Cl149 2.31", "F144": "Ta145 1.91", "Ta145": "F144 1.91, Cl148 2.24, Cl150 2.26, Cl147 2.31, Cl146 2.32", "Cl149": "Zn133 2.31, Zn131 2.33"}, "bader_charges_e": {"Zn131": 1.4, "Zn133": 1.34, "F144": -0.7, "Ta145": 2.7, "Cl149": -0.6}, "gap_eV": {"r²SCAN+rVV10": 1.77, "HSE06-D3(BJ)": 3.02}, "dipole_e_Å": 0.2}, {"state": "the path's end", "is": "a minimum", "energy_eV": -2.07, "lengths_Å": {"Cl149–Zn131": 2.3, "Ta145–F144": 1.94, "Ta145–Cl149": 4.2, "F144–Zn131": 2.9, "F144–Zn133": 3.2}, "bonded_neighbours_Å": {"Zn131": "F139 1.93, F122 2.11, F107 2.27, O117 2.01, Cl149 2.30", "Zn133": "O125 1.90, O117 2.10, F138 1.95, Cl149 2.29", "F144": "Ta145 1.94", "Ta145": "F144 1.94, F143 2.15, Cl150 2.25, Cl148 2.29, Cl147 2.33, Cl146 2.34", "Cl149": "Zn133 2.29, Zn131 2.30"}, "bader_charges_e": {"Zn131": 1.39, "Zn133": 1.34, "F144": -0.72, "Ta145": 2.78, "Cl149": -0.58}, "gap_eV": {"r²SCAN+rVV10": 1.79, "HSE06-D3(BJ)": 3.05}, "dipole_e_Å": 0.06, "other_bonds_since_the_reactants": "Zn133–Cl149 and F143–Ta145 formed"}, {"state": "the surface after the step", "is": "a minimum", "lengths_Å": {"Cl149–Zn131": 2.29}, "bonded_neighbours_Å": {"Zn131": "F139 1.93, F122 2.08, F107 2.20, O117 2.01, Cl149 2.29", "Zn133": "O125 1.90, O117 2.10, F138 1.96, Cl149 2.28", "Cl149": "Zn133 2.28, Zn131 2.29"}, "bader_charges_e": {"Zn131": 1.39, "Zn133": 1.34, "Cl149": -0.58}, "gap_eV": {"r²SCAN+rVV10": 1.79, "HSE06-D3(BJ)": 3.07}, "band_edges_from_the_vacuum_eV": {"r²SCAN+rVV10": {"highest_filled": -7.9, "lowest_empty": -6.11}, "HSE06-D3(BJ)": {"highest_filled": -8.85, "lowest_empty": -5.78}}, "dipole_e_Å": -0.03, "other_bonds_since_the_reactants": "Zn133–Cl149 formed"}, {"state": "the leaving gas", "is": "a molecule of TaCl₄F", "lengths_Å": {"Ta145–F144": 1.87}, "bonded_neighbours_Å": {"F144": "Ta145 1.87", "Ta145": "F144 1.87, Cl147 2.27, Cl150 2.27, Cl148 2.27, Cl146 2.32"}, "bader_charges_e": {"F144": -0.64, "Ta145": 2.69}, "homo_lumo_gap_eV": {"r²SCAN+rVV10": 4.31, "HSE06-D3(BJ)": 5.24}}]}, "structures": {"about": "Positions in Å of the reacting groups and the atoms that hold them, with the vacuum along +z. The minima and saddles are r²SCAN+rVV10's. The slab is periodic in its plane, so two bonded atoms may be printed a cell apart.", "the path's start": "F107 -1.09 4.88 15.83; O117 0.63 7.16 16.40; F122 1.84 4.48 16.82; O125 3.65 7.18 17.04; Zn131 0.15 5.56 17.51; Zn133 2.03 7.93 17.69; F138 2.59 9.68 18.28; F139 -0.83 4.07 18.21; F143 -3.42 9.45 18.80; F144 -1.23 6.70 18.82; Ta145 -0.70 7.13 20.66; Cl146 -0.08 9.20 19.75; Cl147 -0.91 4.90 21.15; Cl148 -2.70 7.78 21.43; Cl149 1.56 6.31 19.38; Cl150 0.64 7.50 22.47", "the saddle": "F107 -1.08 4.84 15.83; O117 0.62 7.14 16.36; F122 1.86 4.47 16.85; O125 3.65 7.20 17.04; Zn131 0.20 5.55 17.50; Zn133 2.01 7.92 17.68; F138 2.51 9.70 18.27; F139 -0.92 4.18 18.24; F143 -3.43 9.45 18.81; F144 -1.35 7.70 18.77; Ta145 -1.39 7.92 20.67; Cl146 -0.28 9.91 20.22; Cl147 -2.33 5.81 20.62; Cl148 -3.11 8.86 21.74; Cl149 1.27 6.49 19.35; Cl150 0.00 7.39 22.38", "the path's end": "F107 -1.08 4.81 15.84; O117 0.62 7.13 16.38; F122 1.85 4.45 16.78; O125 3.65 7.20 17.00; Zn131 0.22 5.54 17.55; Zn133 2.04 7.87 17.74; F138 2.47 9.70 18.26; F139 -0.97 4.20 18.26; F143 -3.26 9.20 18.83; F144 -1.00 7.88 18.75; Ta145 -2.01 8.32 20.35; Cl146 -0.99 10.42 20.21; Cl147 -3.14 6.34 19.88; Cl148 -3.64 9.04 21.78; Cl149 1.51 6.28 19.30; Cl150 -0.57 7.48 21.87", "the deeper bound state": "F107 -1.08 4.81 15.86; O117 0.63 7.16 16.32; F122 1.86 4.48 16.84; O125 3.66 7.20 17.04; Zn129 -4.33 8.28 17.36; Zn131 0.20 5.60 17.56; Zn132 -0.77 13.87 17.51; Zn133 2.02 7.90 17.68; Zn134 -2.47 10.68 17.59; F138 2.50 9.70 18.27; F139 -0.88 4.18 18.30; F140 -1.22 7.00 18.55; F143 -3.22 6.36 19.94; F144 1.40 6.48 18.83; Ta145 -1.70 7.33 20.42; Cl146 -0.19 9.07 20.30; Cl147 -3.39 9.23 19.28; Cl148 -0.45 5.69 21.28; Cl149 -2.66 8.07 22.36; Cl150 -2.21 12.64 18.74"}, "run_times": ["search for a molecule's low forms with the learned potential OrbMol-v2, 2 runs (6 atoms): 12 to 13 s each on 8 vCPUs (Intel Xeon).", "search for the step's paths with the learned potential PET-MAD and D3(BJ) (150 atoms): 8,393 s on 16 vCPUs (AMD EPYC).", "r²SCAN+rVV10 relaxation, with the learned potential PET-MAD choosing the steps, 13 runs (144 to 150 atoms): 44 to 205 s each on 16 vCPUs (AMD EPYC, Intel Xeon).", "r²SCAN+rVV10 single point, with a search for lower electronic states, 16 runs (144 to 150 atoms): 71 to 245 s each on 16 vCPUs (AMD EPYC, AMD EPYC 9755, Intel Xeon, Intel Xeon 6975P-C).", "r²SCAN+rVV10 relaxation of a molecule in the DFT code, with the learned potential PET-MAD choosing the steps, 3 runs (6 atoms): 28 to 63 s each on 8 vCPUs (AMD EPYC, Intel Xeon).", "r²SCAN+rVV10 single point of a molecule in the DFT code, with a search for lower electronic states, 6 runs (6 atoms): 42 to 105 s each on 8 vCPUs (AMD EPYC, AMD EPYC 9755, Intel Xeon).", "r²SCAN+rVV10 search for saddles and their ends in the DFT code, with the learned potential PET-MAD choosing the steps (150 atoms): 1,192 s on 16 vCPUs (AMD EPYC).", "rev-vdW-DF2 single point of a molecule in the DFT code, with a search for lower electronic states, 4 runs (6 atoms): 36 to 66 s each on 8 vCPUs (AMD EPYC, Intel Xeon).", "RPBE single point of a molecule in the DFT code, with a search for lower electronic states, 4 runs (6 atoms): 27 to 36 s each on 8 vCPUs (AMD EPYC, AMD EPYC 9755, Intel Xeon).", "HSE06-D3(BJ) single point of a molecule in the DFT code, with a search for lower electronic states, 2 runs (6 atoms): 43 to 45 s each on 8 vCPUs (AMD EPYC 9755, Intel Xeon).", "ωB97M-V single point of a molecule in the DFT code, with a search for lower electronic states, 2 runs (6 atoms): 96 to 110 s each on 8 vCPUs (AMD EPYC 9755, Intel Xeon).", "rev-vdW-DF2 single point, with a search for lower electronic states, 4 runs (144 to 150 atoms): 48 to 76 s each on 16 vCPUs (AMD EPYC).", "RPBE single point, with a search for lower electronic states, 4 runs (144 to 150 atoms): 33 to 54 s each on 16 vCPUs (AMD EPYC).", "HSE06-D3(BJ) single point, with a search for lower electronic states, 3 runs (144 to 150 atoms): 15 to 17 s each on one H100.", "ωB97M-V single point, with a search for lower electronic states, 2 runs (144 to 150 atoms): 29 to 44 s each on one H100.", "rev-vdW-DF2 single points on 4 structures in the DFT code, with a search for lower electronic states (150 atoms): 602 s on 16 vCPUs (Intel Xeon).", "RPBE single points on 4 structures in the DFT code, with a search for lower electronic states (150 atoms): 501 s on 16 vCPUs (Intel Xeon).", "HSE06-D3(BJ) single points on 4 structures in the DFT code, with a search for lower electronic states (150 atoms): 83 s on one H100.", "ωB97M-V single points on 4 structures in the DFT code, with a search for lower electronic states (150 atoms): 155 s on one H100.", "r²SCAN+rVV10 force constants by finite differences in the DFT code, 5 runs (144 to 150 atoms): 589 to 2,138 s each on 16 vCPUs (AMD EPYC, Intel Xeon).", "r²SCAN+rVV10 force constants by finite differences in the DFT code, 2 runs (6 atoms): 188 to 307 s each on 8 vCPUs (AMD EPYC 9755, Intel Xeon).", "search for bound states with the learned potential PET-MAD and D3(BJ) (150 atoms): 320 s on 16 vCPUs (AMD EPYC).", "HSE06-D3(BJ) single point, with a search for lower electronic states (144 atoms): 15 s on one H200.", "ωB97M-V single point, with a search for lower electronic states, 2 runs (144 atoms): 29 to 31 s each on one H200.", "search for low forms with the learned potential PET-MAD and D3(BJ) (144 atoms): 975 s on 16 vCPUs (AMD EPYC).", "r²SCAN+rVV10 relaxation of a molecule in the DFT code, with the learned potential OrbMol-v2 choosing the steps, 3 runs (6 atoms): 23 to 43 s each on 16 vCPUs (AMD EPYC, Intel Xeon).", "HSE06-D3(BJ) single point of a molecule in the DFT code, with a search for lower electronic states (6 atoms): 8 s on one H200.", "ωB97M-V single point of a molecule in the DFT code, with a search for lower electronic states (6 atoms): 14 s on one H200.", "HSE06-D3(BJ) single point of a molecule in the DFT code, with a search for lower electronic states (6 atoms): 13 s on one H100.", "ωB97M-V single point of a molecule in the DFT code, with a search for lower electronic states (6 atoms): 13 s on one H100."]}